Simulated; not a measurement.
{"formula": "Mg2RuO4", "space_group": "P4_122", "property": "infrared spectrum", "method": {"name": "r²SCAN, from the harmonic vibrations at Γ and the Born charges, with those charges from Berry phases, and with the electronic permittivity in PBEsol+U (U = 3.5 eV on Ru)", "program": "dft", "known_error": "In our tests of r²SCAN on 200 measured infrared and Raman lines of 41 crystals, half of the frequencies were within 1.6% and nine in ten within 7%, soft ones worst, but no intensity was compared with a measurement; none of those tests was on a magnet."}, "notes": ["Those differ slightly, which adds to the error of any difference between the runs, and can by itself fail a check.", "By symmetry, the optical modes are 9A1 + 10B1 + 11B2, seen in Raman spectra alone; 11A2, seen in infrared spectra alone; and 20E, seen in both Raman and infrared spectra.", "Only a few kinds of bond are examined in naming a mode's motion, so it may also stretch others.", "The lines are at their harmonic, transverse frequencies. Stability away from Γ wasn't calculated. Intensities are areas, averaged over directions and for a mole of the formula as it's written. A relative one has the largest as 100, and is null where symmetry forbids the line. Brackets give the direction of the field that is absorbed. Only the main shares of the kinetic energy are given.", "The remaining notes are on the crystal's structure and ground state.", "r²SCAN can choose the wrong magnetic order, or give one to a crystal that really has none."], "caution": "Some of these results are doubtful; see the notes after them.", "structure": {"cell": {"a": 6.006, "c": 8.396}, "sites": [["Mg", "4a", 0, 0.2555, 0], ["Mg", "4c", 0.2374, 0.2374, 0.375], ["Ru", "4b", 0.5, 0.2623, 0], ["O", "8d", 0.0352, 0.2616, 0.7546], ["O", "8d", 0.2539, 0.4932, 0.993]], "relaxed_in": "r²SCAN", "starting_structure": "a calculated one from the Alexandria database"}, "values": {"infrared_active_lines": 31, "strongest_line_cm-1": 424, "its_intensity_km_per_mol": 1883, "total_intensity_km_per_mol": 9899, "highest_polar_longitudinal_frequency_cm-1": 919, "lines": [{"frequency_cm-1": 130, "symmetry": "A2 (∥ c)", "relative_intensity": 15, "raman_active": false, "kinetic_energy": "Ru 57%, O 27%, Mg 16%"}, {"frequency_cm-1": 140, "symmetry": "B2", "relative_intensity": null, "raman_active": true, "kinetic_energy": "Ru 57%, O 29%"}, {"frequency_cm-1": 143, "symmetry": "B1", "relative_intensity": null, "raman_active": true, "kinetic_energy": "Ru 67%, O 20%"}, {"frequency_cm-1": 148, "symmetry": "A1", "relative_intensity": null, "raman_active": true, "kinetic_energy": "Ru 50%, Mg 27%, O 24%"}, {"frequency_cm-1": 180, "symmetry": "E (⊥ c)", "relative_intensity": 0, "raman_active": true, "kinetic_energy": "Ru 73%, O 17%"}, {"frequency_cm-1": 200, "symmetry": "B1", "relative_intensity": null, "raman_active": true, "kinetic_energy": "Mg 67%, O 25%"}, {"frequency_cm-1": 203, "symmetry": "E (⊥ c)", "relative_intensity": 0, "raman_active": true, "kinetic_energy": "Ru 66%, Mg 18%, O 16%"}, {"frequency_cm-1": 209, "symmetry": "B2", "relative_intensity": null, "raman_active": true, "kinetic_energy": "Ru 65%, O 20%"}, {"frequency_cm-1": 222, "symmetry": "A2 (∥ c)", "relative_intensity": 67, "raman_active": false, "kinetic_energy": "O 48%, Mg 31%, Ru 22%"}, {"frequency_cm-1": 232, "symmetry": "A2 (∥ c)", "relative_intensity": 13, "raman_active": false, "kinetic_energy": "Mg 51%, O 42%"}, {"frequency_cm-1": 241, "symmetry": "E (⊥ c)", "relative_intensity": 0, "raman_active": true, "kinetic_energy": "Mg 57%, O 23%, Ru 20%"}, {"frequency_cm-1": 255, "symmetry": "E (⊥ c)", "relative_intensity": 0, "raman_active": true, "kinetic_energy": "Mg 66%, O 27%"}, {"frequency_cm-1": 255, "symmetry": "B2", "relative_intensity": null, "raman_active": true, "kinetic_energy": "Mg 51%, O 45%"}, {"frequency_cm-1": 261, "symmetry": "A2 (∥ c)", "relative_intensity": 9, "raman_active": false, "kinetic_energy": "Mg 64%, O 34%"}, {"frequency_cm-1": 265, "symmetry": "B1", "relative_intensity": null, "raman_active": true, "kinetic_energy": "Mg 64%, O 36%"}, {"frequency_cm-1": 275, "symmetry": "E (⊥ c)", "relative_intensity": 0, "raman_active": true, "kinetic_energy": "Mg 52%, O 45%"}, {"frequency_cm-1": 285, "symmetry": "A1", "relative_intensity": null, "raman_active": true, "kinetic_energy": "Mg 58%, Ru 34%"}, {"frequency_cm-1": 295, "symmetry": "E (⊥ c)", "relative_intensity": 0, "raman_active": true, "kinetic_energy": "Mg 69%, O 31%"}, {"frequency_cm-1": 296, "symmetry": "B2", "relative_intensity": null, "raman_active": true, "kinetic_energy": "Mg 60%, Ru 26%"}, {"frequency_cm-1": 302, "symmetry": "A2 (∥ c)", "relative_intensity": 76, "raman_active": false, "kinetic_energy": "O 80%, Mg 16%"}, {"frequency_cm-1": 349, "symmetry": "E (⊥ c)", "relative_intensity": 0, "raman_active": true, "kinetic_energy": "O 72%, Mg 25%"}, {"frequency_cm-1": 354, "symmetry": "A2 (∥ c)", "relative_intensity": 7, "raman_active": false, "kinetic_energy": "Mg 55%, O 43%", "motion": "stretches Mg–O"}, {"frequency_cm-1": 358, "symmetry": "A1", "relative_intensity": null, "raman_active": true, "kinetic_energy": "O 92%"}, {"frequency_cm-1": 362, "symmetry": "E (⊥ c)", "relative_intensity": 4, "raman_active": true, "kinetic_energy": "Mg 56%, O 26%, Ru 18%"}, {"frequency_cm-1": 370, "symmetry": "B1", "relative_intensity": null, "raman_active": true, "kinetic_energy": "Mg 72%, O 25%"}, {"frequency_cm-1": 375, "symmetry": "B2", "relative_intensity": null, "raman_active": true, "kinetic_energy": "O 62%, Mg 28%"}, {"frequency_cm-1": 385, "symmetry": "A1", "relative_intensity": null, "raman_active": true, "kinetic_energy": "Mg 77%, O 19%"}, {"frequency_cm-1": 393, "symmetry": "B2", "relative_intensity": null, "raman_active": true, "kinetic_energy": "O 63%, Mg 31%", "motion": "stretches Mg–O"}, {"frequency_cm-1": 394, "symmetry": "E (⊥ c)", "relative_intensity": 19, "raman_active": true, "kinetic_energy": "O 62%, Mg 32%"}, {"frequency_cm-1": 407, "symmetry": "E (⊥ c)", "relative_intensity": 0, "raman_active": true, "kinetic_energy": "O 62%, Mg 35%", "motion": "stretches Mg–O"}, {"frequency_cm-1": 414, "symmetry": "B1", "relative_intensity": null, "raman_active": true, "kinetic_energy": "O 78%, Mg 22%", "motion": "stretches Mg–O"}, {"frequency_cm-1": 415, "symmetry": "A2 (∥ c)", "relative_intensity": 23, "raman_active": false, "kinetic_energy": "Mg 73%, O 17%", "motion": "stretches Mg–O"}, {"frequency_cm-1": 420, "symmetry": "E (⊥ c)", "relative_intensity": 0, "raman_active": true, "kinetic_energy": "O 72%, Mg 23%", "motion": "stretches Mg–O"}, {"frequency_cm-1": 424, "symmetry": "E (⊥ c)", "relative_intensity": 100, "raman_active": true, "kinetic_energy": "O 55%, Mg 44%", "motion": "stretches Mg–O"}, {"frequency_cm-1": 443, "symmetry": "B2", "relative_intensity": null, "raman_active": true, "kinetic_energy": "Mg 80%", "motion": "stretches Mg–O"}, {"frequency_cm-1": 445, "symmetry": "E (⊥ c)", "relative_intensity": 6, "raman_active": true, "kinetic_energy": "O 82%, Mg 15%", "motion": "stretches Ru–O and Mg–O"}, {"frequency_cm-1": 446, "symmetry": "A2 (∥ c)", "relative_intensity": 1, "raman_active": false, "kinetic_energy": "O 50%, Mg 34%, Ru 15%", "motion": "stretches Mg–O"}, {"frequency_cm-1": 448, "symmetry": "A1", "relative_intensity": null, "raman_active": true, "kinetic_energy": "O 87%", "motion": "stretches Mg–O"}, {"frequency_cm-1": 452, "symmetry": "B1", "relative_intensity": null, "raman_active": true, "kinetic_energy": "O 81%", "motion": "stretches Ru–O and Mg–O"}, {"frequency_cm-1": 456, "symmetry": "B1", "relative_intensity": null, "raman_active": true, "kinetic_energy": "O 83%", "motion": "stretches Ru–O"}, {"frequency_cm-1": 459, "symmetry": "E (⊥ c)", "relative_intensity": 14, "raman_active": true, "kinetic_energy": "O 79%", "motion": "stretches Ru–O"}, {"frequency_cm-1": 467, "symmetry": "B2", "relative_intensity": null, "raman_active": true, "kinetic_energy": "O 92%", "motion": "stretches Ru–O"}, {"frequency_cm-1": 471, "symmetry": "E (⊥ c)", "relative_intensity": 0, "raman_active": true, "kinetic_energy": "O 71%, Mg 19%", "motion": "stretches Mg–O"}, {"frequency_cm-1": 473, "symmetry": "A2 (∥ c)", "relative_intensity": 22, "raman_active": false, "kinetic_energy": "O 68%, Ru 20%", "motion": "stretches Ru–O and Mg–O"}, {"frequency_cm-1": 487, "symmetry": "B2", "relative_intensity": null, "raman_active": true, "kinetic_energy": "O 89%"}, {"frequency_cm-1": 489, "symmetry": "A1", "relative_intensity": null, "raman_active": true, "kinetic_energy": "O 96%", "motion": "stretches Ru–O"}, {"frequency_cm-1": 504, "symmetry": "B1", "relative_intensity": null, "raman_active": true, "kinetic_energy": "O 76%, Mg 19%", "motion": "stretches Mg–O"}, {"frequency_cm-1": 547, "symmetry": "E (⊥ c)", "relative_intensity": 3, "raman_active": true, "kinetic_energy": "O 82%"}, {"frequency_cm-1": 549, "symmetry": "A1", "relative_intensity": null, "raman_active": true, "kinetic_energy": "O 87%", "motion": "stretches Mg–O"}, {"frequency_cm-1": 557, "symmetry": "A2 (∥ c)", "relative_intensity": 35, "raman_active": false, "kinetic_energy": "O 79%, Mg 18%", "motion": "stretches Mg–O"}, {"frequency_cm-1": 583, "symmetry": "B2", "relative_intensity": null, "raman_active": true, "kinetic_energy": "O 85%", "motion": "stretches Mg–O"}, {"frequency_cm-1": 585, "symmetry": "B1", "relative_intensity": null, "raman_active": true, "kinetic_energy": "O 84%", "motion": "stretches Mg–O and Ru–O"}, {"frequency_cm-1": 588, "symmetry": "E (⊥ c)", "relative_intensity": 24, "raman_active": true, "kinetic_energy": "O 84%", "motion": "stretches Mg–O"}, {"frequency_cm-1": 613, "symmetry": "E (⊥ c)", "relative_intensity": 56, "raman_active": true, "kinetic_energy": "O 83%", "motion": "stretches Mg–O and Ru–O"}, {"frequency_cm-1": 617, "symmetry": "A1", "relative_intensity": null, "raman_active": true, "kinetic_energy": "O 89%", "motion": "stretches Ru–O and Mg–O"}, {"frequency_cm-1": 630, "symmetry": "E (⊥ c)", "relative_intensity": 2, "raman_active": true, "kinetic_energy": "O 88%", "motion": "stretches Mg–O and Ru–O"}, {"frequency_cm-1": 636, "symmetry": "A2 (∥ c)", "relative_intensity": 23, "raman_active": false, "kinetic_energy": "O 81%", "motion": "stretches Mg–O and Ru–O"}, {"frequency_cm-1": 638, "symmetry": "B2", "relative_intensity": null, "raman_active": true, "kinetic_energy": "O 91%", "motion": "stretches Ru–O and Mg–O"}, {"frequency_cm-1": 642, "symmetry": "B1", "relative_intensity": null, "raman_active": true, "kinetic_energy": "O 91%", "motion": "stretches Mg–O and Ru–O"}, {"frequency_cm-1": 670, "symmetry": "E (⊥ c)", "relative_intensity": 2, "raman_active": true, "kinetic_energy": "O 93%", "motion": "stretches Ru–O and Mg–O"}, {"frequency_cm-1": 697, "symmetry": "A1", "relative_intensity": null, "raman_active": true, "kinetic_energy": "O 98%", "motion": "stretches Ru–O and Mg–O"}]}, "ground_state": {"method": "r²SCAN", "program": "dft", "energy_above_hull_meV_per_atom": 35, "magnetic_order": "antiferromagnetic"}, "notes_on_the_results": {"notes": ["HSE06 gave no electronic permittivity. One of its runs stopped before its end. So PBEsol stood in for HSE06, with a U of 3.5 eV on Ru. In our tests PBEsol+U's value was 8 to 34% above HSE06's in seven magnets, and 81% in one with a narrow gap, so it doesn't compare well with another crystal's in HSE06.", "The Born charges, as means over directions and each element's atoms, are 2.48 for Mg, 2.65 for Ru and −1.90 for O. A line's dipole needn't follow from the mean Born charges, since their principal values run from 0.93 to 4.58 for Mg, from 0.44 to 3.77 for Ru and from −5.38 to 0.94 for O.", "The remaining notes are on the crystal's structure and ground state.", "Without a U, the gap in r²SCAN of a compound with moments on an open d shell can be several times too narrow.", "The ground state leaves out spin–orbit coupling, which is strong on Ru, and can change or remove the moments, and with them the order and any gap."]}, "run_times": {"this_property": ["r²SCAN finite-difference Γ-point phonons with their ground state (56 atoms, 72 k-points, spin-polarised): 40 min on 16 vCPUs (AMD EPYC).", "r²SCAN single point with Berry-phase polarisation, 22 runs (56 atoms, 5×5×5 k-mesh, spin-polarised): 37 s to 4.7 min each on 16 vCPUs (AMD EPYC), summing to 80 min.", "HSE06 single point (56 atoms, 3×3×3 k-mesh, spin-polarised): 2.8 min on 16 vCPUs (AMD EPYC).", "HSE06 DFPT permittivity and Born charges with their ground state, unfinished (56 atoms, 3×3×3 k-mesh, spin-polarised): 10 h on 32 vCPUs (AMD EPYC).", "PBEsol+U single point, 3 runs (56 atoms, 3×3×3 k-mesh, spin-polarised): 1.9 to 2.2 min each on 4 vCPUs (AMD EPYC), summing to 6.2 min.", "PBEsol+U search for the lowest filling of the orbitals (56 atoms, 4 k-points, spin-polarised, light settings): 6.5 min on 16 vCPUs (AMD EPYC).", "PBEsol+U single point, 3 runs (56 atoms, 3×3×3 k-mesh, spin-polarised): 60 s to 2.5 min each on 4 vCPUs (AMD EPYC), summing to 5.9 min.", "PBEsol+U single point (56 atoms, 72 k-points, spin-polarised): 35 s on 16 vCPUs (AMD EPYC).", "PBEsol+U single point with band energies, 2 runs (56 atoms, 72 k-points, bands at 61 k-points, spin-polarised): 2.2 to 2.3 min each on 16 vCPUs (AMD EPYC).", "PBEsol+U DFPT permittivity and Born charges with their ground state (56 atoms, 36 k-points, 4×4×4 k-mesh for the field's response in a reduced basis, spin-polarised): 12 min on 32 vCPUs (AMD EPYC).", "Together these used 363 vCPU-hours."]}}